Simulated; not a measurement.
{"property": "formation energy and charge levels of a defect in a 2D semiconductor or insulator", "host": "monolayer InSe (GaSe type)", "formula": "InSe", "defect": "Pb on a site of In", "symbol": "Pb_In", "series": ["Atoms on a site of In, in monolayer InSe, with what is put in changing", "Monolayers with Pb on the site of a cation, with the host changing"], "method": "Plane-wave PAW DFT in our DFT code, on a free-standing monolayer that repeats only in its plane, with no symmetry and no vibrations. r²SCAN+rVV10 made 56 rough relaxations in a cell of 36 sites at one k-point, from different sites, remade bonds, random moves and net spins, and from the lowest neutral shapes among 120 relaxations in the learned potential PET-MAD and in another. r²SCAN+rVV10 relaxed the lowest few at each charge in the main cell of 144 sites at Γ, and HSE06, which has no dispersion here, relaxed the lowest few of those, and each charge's shape at the next. r²SCAN+rVV10 also tried HSE06's lowest. rev-vdW-DF2 relaxed only r²SCAN+rVV10's lowest, or failing that HSE06's. Each of these three functionals has its own lattice, which is held. Forces were brought under 0.025 eV/Å. The charges from −2 to +2 were tried. The screened hybrid is a single point on HSE06's structure. It is r²SCAN with a share of exact exchange that follows the sheet's calculated screening, from 14% at short range to 100% at long range. Spin–orbit coupling is only in the values that name it, which are single points with any moment along the normal. Each listed charge's lowest state in the main cell was tested by our DFT code's search for lower electronic states. A charged cell is corrected to a lone defect by our own form of the dielectric-slab correction (after Komsa and others, Phys. Rev. X 4, 031044), with r²SCAN+rVV10's static polarisabilities and the far atoms' potentials.", "lab_check_and_known_error": "This kind missed its lab check for levels, sites and ionisation energies, and passed it for the type of doping. The levels were measured by tunnelling in Mo and W dichalcogenides on substrates, while these sheets are free, and are themselves uncertain by 0.1 to 0.35 eV. With spin–orbit shifts added, HSE06's one-electron levels missed 21 measured depths by 0.30 eV on average (14% of the gap, against a mark of 10%), mostly by being shallower, and ordered 87% of clearly different pairs rightly. Its charge transition levels missed 12 by 0.29 eV (15%), the screened hybrid's by 0.27 (14%), and both ordered only 55% rightly. HSE06 had the measured type of doping in 24 of 26 cases, and the site, shape or spin in 10 of 14, some of them measured on thicker crystals, and two hosts' ionisation energies missed by 3% on average. Before doubtful measurements were set aside those were 25 of 29, 10 of 15 and, for three hosts, 6%. No formation energy was checked against a measurement. In r²SCAN+rVV10, and mostly in Mo and W dichalcogenides, a cell about twice as large moved formation energies and levels by 0.02 eV on average (under 1% of the mean energy or gap), though a shallow carrier's can move by 0.2. In that functional VASP repeated 49 formation energies to 0.02 eV on average (0.7% of their mean size), and 99 levels to under 0.01 eV (0.3% of the gap). In 59 cases from across this kind, a search with three times the starts found an HSE06 state that was over 0.1 eV lower (4% of a typical gap) at 10 of 195 charges, by up to 0.85 eV, though at none in a Mo or W dichalcogenide.", "definitions": "A defect counts as named while its guests stay near their sites and no other atom leaves its own by most of a bond. Other defects of the same atoms, such as swaps, weren't searched in full. Charge transition levels are thermodynamic, between the lowest shapes and spins found at each charge, and include the weakly screened energy of charging a sheet in vacuum. Of the band gaps, only the screened hybrid's and G₀W₀'s have that energy too, so a level just beyond another method's edge (a negative depth) can be inside a free sheet's gap. The screened hybrid's depths can be a few tenths of an eV too large, as its gap is mostly wider than G₀W₀'s and lacks spin–orbit coupling. A substrate or a dielectric would narrow the gap, and make donors and acceptors shallower. A carrier spreads over the cell if its mean weight on the outer half of the atoms is over 60% of that on all. A charge that is only such a carrier isn't counted, and a method that doesn't hold a charge has no value for its levels. A defect that is positive at mid-gap acts as a donor, and one that is negative as an acceptor, while a neutral one may still be a deep trap. There two charges are given where a level lies within 0.1 eV, and a neutral defect's spread carrier counts as given up. The screening length is 2π times the in-plane polarisability. One-electron levels are Kohn–Sham eigenvalues above that method's valence band, aligned by the far atoms with no charge correction. They're among the ten bands on either side of the last filled one, less those that spread over the cell. Without spin or spin–orbit coupling each holds two electrons. HSE06's solid reservoirs have r²SCAN+rVV10's cells, which are scaled to its own minimum unless they hold layers, chains or molecules. In a limit that is rich in one of the host's elements, the monolayer sets the other's, and no further compound is considered. A method in which the monolayer is unstable against its elements has no such limits. Heights count from the bent sheet, and nearest atoms are in Å from the defect's middle, with z along the normal. Moments are Hirshfeld's. A small v is a vacancy.", "notes": ["At the charge +2, r²SCAN+rVV10 didn't hold a further hole at the defect.", "At the charge -2, r²SCAN+rVV10 didn't hold a further electron at the defect."], "host_values": {"lattice_constants_Å": {"HSE06": [4.039], "r²SCAN+rVV10": [4.007], "rev-vdW-DF2": [4.049]}, "bonds_in_HSE06_Å": {"In–Se": [2.65], "In–In": [2.8]}, "band_gap_eV": {"HSE06": 2.27, "screened hybrid": 3.18, "r²SCAN+rVV10": 2.07, "rev-vdW-DF2": 1.46, "r²SCAN+rVV10 with spin–orbit coupling": 2.05, "G₀W₀ from r²SCAN, on HSE06's structure": 3.02}, "valence_band_from_the_vacuum_eV": {"HSE06": -6.43, "screened hybrid": -6.95, "r²SCAN+rVV10": -6.27, "rev-vdW-DF2": -6.16, "r²SCAN+rVV10 with spin–orbit coupling": -6.24}, "static_screening_length_in_r²SCAN+rVV10_Å": 40.1, "carriers_trapped_by_the_perfect_sheet": {"about": "In the same cells and methods, the sheet with no defect was searched for a pair of holes or of electrons that traps itself, from joined atoms and broken bonds, and in HSE06 for a single carrier, from a few distortions. A positive depth means that they are lower trapped than in the band, and a negative one that the state is metastable. No barrier to trapping was calculated, and none of this was checked against a measurement.", "states": [{"carriers": "a hole", "structure_in_HSE06": "No bond is made or broken. The largest moment is 0.09 μB, on Se.", "transition": "(+1/0)", "above_the_valence_band_eV": {"HSE06": -0.24, "screened hybrid": 0.2}}, {"carriers": "two holes", "structure_in_HSE06": "One In lies 1.09 Å outwards from a site of In, with 3 Se at 2.52 Å. One In lies 1.09 Å outwards from a site of In, with 3 Se at 2.52 Å. Those two sites are 2.80 Å apart, one above the other.", "transition": "(+2/0)", "above_the_valence_band_eV": {"HSE06": -0.41, "screened hybrid": -0.05, "r²SCAN+rVV10": -0.74}}]}, "formation_energy_eV_per_formula_unit": {"HSE06": -1.29, "r²SCAN+rVV10": -1.2, "rev-vdW-DF2": -0.89}}, "formation_energy_when_neutral_eV": {"from fcc Pb and solid In (I4/mmm)": {"HSE06": 1.45, "r²SCAN+rVV10": 1.46, "rev-vdW-DF2": 1.19}, "on the two limits": "They are lower bounds, since a guest's own compounds with the host's elements may form first, which can raise them by several eV.", "In-rich, with Pb from fcc Pb": {"HSE06": 1.45, "r²SCAN+rVV10": 1.46, "rev-vdW-DF2": 1.19}, "Se-rich, with Pb from fcc Pb": {"HSE06": 0.16, "r²SCAN+rVV10": 0.26, "rev-vdW-DF2": 0.3}}, "charge_with_the_Fermi_level_at_mid_gap": {"HSE06": "+1", "screened hybrid": "+1 or 0", "r²SCAN+rVV10": "+1 or 0", "rev-vdW-DF2": "+1 or 0"}, "charges_stable_within_the_gap": {"HSE06": [1, 0, -1], "screened hybrid": [1, 0, -1]}, "charge_transition_levels": [{"transition": "(+1/0)", "from_the_vacuum_eV": {"HSE06": -5.18, "screened hybrid": -5.27, "r²SCAN+rVV10": -5.22, "rev-vdW-DF2": -5.38, "r²SCAN+rVV10 with spin–orbit coupling": -5.19}, "above_the_valence_band_eV": {"HSE06": 1.25, "screened hybrid": 1.68, "r²SCAN+rVV10": 1.05, "rev-vdW-DF2": 0.78, "r²SCAN+rVV10 with spin–orbit coupling": 1.05}, "below_the_conduction_band_eV": {"HSE06": 1.01, "screened hybrid": 1.5, "r²SCAN+rVV10": 1.03, "rev-vdW-DF2": 0.68, "r²SCAN+rVV10 with spin–orbit coupling": 1.0}}, {"transition": "(0/-1)", "from_the_vacuum_eV": {"HSE06": -4.64, "screened hybrid": -4.68, "r²SCAN+rVV10": -4.58, "rev-vdW-DF2": -4.79, "r²SCAN+rVV10 with spin–orbit coupling": -4.55}, "above_the_valence_band_eV": {"HSE06": 1.79, "screened hybrid": 2.27, "r²SCAN+rVV10": 1.69, "rev-vdW-DF2": 1.37, "r²SCAN+rVV10 with spin–orbit coupling": 1.69}, "below_the_conduction_band_eV": {"HSE06": 0.48, "screened hybrid": 0.91, "r²SCAN+rVV10": 0.38, "rev-vdW-DF2": 0.09, "r²SCAN+rVV10 with spin–orbit coupling": 0.36}}], "agreement_of_the_methods": "HSE06, r²SCAN+rVV10 and rev-vdW-DF2 agree on the sign of the formation energy from the elements, and span 0.27 eV, or 18% of the largest. HSE06, screened hybrid, r²SCAN+rVV10 and rev-vdW-DF2 agree on its charge at mid-gap, though a level lies close to there. From the vacuum, the 4 functionals' (+1/0) levels span 0.20 eV, or 9% of HSE06's gap. From the vacuum, the 4 functionals' (0/-1) levels span 0.21 eV, or 9% of HSE06's gap.", "states": [{"charge": 1, "method": "HSE06", "net_spin_μB": 0, "structure": "One Pb lies 0.23 Å inwards from a site of In, with 3 Se at 2.72 Å and 1 In at 3.09 Å.", "Bader_charges_e": ["Pb +0.67"], "one_electron_levels_in_the_gap_eV": {"HSE06": ["1.95: empty, 57% on Se, 32% on In, 11% on Pb"], "r²SCAN+rVV10 with spin–orbit coupling": ["1.60 (×2): empty"]}, "charge_correction_eV": 0.68, "nearest_atoms": ["Pb 0.00 0.00 1.09", "Se 0.00 2.29 2.56", "Se -1.98 -1.14 2.56", "Se 1.98 -1.14 2.56", "In 0.00 0.00 -2.00", "In -2.06 3.52 1.39", "In -2.02 -3.54 1.40", "In 2.02 -3.54 1.39", "In 2.05 3.52 1.39", "In -4.08 0.02 1.40", "In 4.08 0.02 1.39"]}, {"charge": 0, "method": "HSE06", "net_spin_μB": 1, "structure": "One Pb lies 0.11 Å outwards from a site of In, with 3 Se at 2.81 Å and 1 In at 3.14 Å.", "largest_moments_μB": ["In 0.24", "Pb 0.11", "Se 0.10", "Se 0.10", "Se 0.09", "Se 0.09", "Se 0.09"], "Bader_charges_e": ["Pb +0.69"], "one_electron_levels_in_the_gap_eV": {"HSE06": ["1.17: up, filled, 58% on Se, 28% on In, 14% on Pb", "1.88: down, empty, 55% on Se, 32% on In, 13% on Pb"], "r²SCAN+rVV10 with spin–orbit coupling": ["1.14: filled", "1.60: empty"]}, "nearest_atoms": ["Pb 0.00 0.00 1.52", "Se -2.17 -1.25 2.79", "Se 2.16 -1.26 2.79", "Se -0.01 2.50 2.80", "In -0.01 -0.01 -1.62", "In 4.06 -0.03 1.43", "In 2.01 3.52 1.43", "In -4.06 -0.03 1.43", "In -2.05 -3.51 1.43", "In -2.01 3.53 1.43", "In 2.05 -3.51 1.43"]}, {"charge": -1, "method": "HSE06", "net_spin_μB": 0, "structure": "One Pb lies 0.60 Å outwards from a site of In, with 3 Se at 2.91 Å and 1 In at 3.17 Å.", "Bader_charges_e": ["Pb +0.74"], "one_electron_levels_in_the_gap_eV": {"HSE06": ["0.06 (×3): filled, 66% on Se, 33% on In", "1.05: filled, 60% on Se, 25% on In, 14% on Pb"], "r²SCAN+rVV10 with spin–orbit coupling": ["0.06 (×6): filled", "1.13 (×2): filled"]}, "charge_correction_eV": 0.67, "nearest_atoms": ["Pb 0.00 0.00 2.13", "In 0.00 0.00 -1.04", "Se 2.41 -1.39 2.98", "Se 0.00 2.79 2.98", "Se -2.41 -1.39 2.98", "In -2.08 -3.51 1.49", "In 2.08 -3.51 1.49", "In 4.08 -0.05 1.49", "In -4.07 -0.05 1.49", "In -2.00 3.55 1.49", "In 2.00 3.55 1.49"]}], "run_times": ["r²SCAN+rVV10 single point in our DFT code (36 atoms): 12 s on 4 vCPUs (AMD EPYC).", "r²SCAN+rVV10 rough relaxations of the search, up to eight in turn, in our DFT code, 15 runs (36 atoms): 51 to 2,072 s each on 4 vCPUs (AMD EPYC, Intel Xeon).", "relaxations with a learned potential, and not DFT (36 atoms): 9 s on one shared H100.", "relaxations with the learned potential PET-MAD, and not DFT (36 atoms): 109 s on 16 vCPUs (AMD EPYC).", "r²SCAN+rVV10 single point in our DFT code, 5 runs (144 atoms): 79 to 254 s each on 16 vCPUs (AMD EPYC, Intel Xeon).", "r²SCAN+rVV10 relaxation in our DFT code, 6 runs (144 atoms): 201 to 767 s each on 16 vCPUs (AMD EPYC, Intel Xeon).", "HSE06 single point in our DFT code (144 atoms): 15 s on one H200.", "HSE06 relaxation in our DFT code, 4 runs (144 atoms): 14 to 27 s each on one H200.", "r²SCAN+rVV10 relaxation in our DFT code, in which at least one calculation stopped for want of memory (144 atoms): 504 s on 16 vCPUs (Intel Xeon).", "r²SCAN+rVV10 relaxation in our DFT code (144 atoms): 142 s on 60 vCPUs (AMD EPYC).", "HSE06 relaxation in our DFT code, 5 runs (144 atoms): 308 to 760 s each on 16 vCPUs (AMD EPYC, Intel Xeon).", "HSE06 search for a lower electronic state in our DFT code, in which at least one calculation stopped for want of memory, 3 runs (144 atoms): 547 to 1,037 s each on 16 vCPUs (AMD EPYC).", "HSE06 search for a lower electronic state in our DFT code, 3 runs (144 atoms): 42 to 52 s each on one H200.", "r²SCAN+rVV10 search for a lower electronic state in our DFT code, 3 runs (144 atoms): 267 to 371 s each on 16 vCPUs (AMD EPYC, Intel Xeon).", "screened hybrid single point in our DFT code (144 atoms): 53 s on one H200.", "screened hybrid single point with a search for a lower electronic state in our DFT code, 3 runs (144 atoms): 70 to 154 s each on one H200.", "rev-vdW-DF2 single point in our DFT code (144 atoms): 48 s on 16 vCPUs (AMD EPYC).", "rev-vdW-DF2 relaxation with a search for a lower electronic state in our DFT code, 3 runs (144 atoms): 125 to 401 s each on 16 vCPUs (AMD EPYC, Intel Xeon).", "r²SCAN+rVV10 spin–orbit single point in our DFT code (144 atoms): 18 s on one H200.", "r²SCAN+rVV10 spin–orbit single point with a search for a lower electronic state in our DFT code, 3 runs (144 atoms): 15 to 45 s each on one H200."]}